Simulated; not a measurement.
{"formula": "Pb2NdAl3O8", "space_group": "Pn-3m", "property": "electronic permittivity and Born charges", "method": {"name": "HSE06 perturbation theory, with the ions held, on the structure from r²SCAN", "program": "our DFT code", "known_error": "In our tests of HSE06 on 19 crystals without moments, the electronic permittivity was typically 2% from the measured one, and at worst 35% too low, but no tested crystal had 4f in the core."}, "notes": ["The indices and the reflectance, at normal incidence, hold well below the gap and above the vibrations, and the polarisability is by Clausius and Mossotti's relation.", "Tensors have x along a and y in the plane of a and b, and a Born tensor is that of the atom at its site's listed position, with a row for each direction of the field. An element's sites are numbered in the structure's order.", "The structure's stability wasn't tested in HSE06.", "The values leave out spin–orbit coupling.", "The remaining notes are on the crystal's structure and ground state.", "Nd is calculated as trivalent, with its 4f electrons held in the core, so their moment and levels are left out. Its PAW file is pslibrary's, regenerated with an added f projector that was set by agreement with VASP.", "The gap in r²SCAN is usually too narrow, but the 4f levels that are left out, above all Pr's and Tb's, can really lie inside a wide gap, and make the real one narrower still.", "With spin–orbit coupling a gap in r²SCAN is usually too narrow, so it needn't be nearer the real one than the gap without.", "The ground state's values with spin–orbit coupling are our DFT code's without it, plus the changes that VASP finds in r²SCAN, since our DFT code can't add it with our PAW files that hold 4f electrons in the core."], "caution": "Some of these results are doubtful; see the notes after them.", "values": {"electronic_permittivity": 3.46, "refractive_index": 1.86, "principal_refractive_indices": [1.861, 1.861, 1.861], "birefringence": 0.0, "reflectance_below_the_gap": 0.091, "electronic_polarisability_Å3_per_formula_unit": 23.4, "electronic_permittivity_tensor": [[3.46, 0, 0], [0, 3.46, 0], [0, 0, 3.46]], "born_charges_e": [{"site": "Pb", "mean": 2.68, "tensor": [[2.68, 0.49, 0.49], [0.49, 2.68, 0.49], [0.49, 0.49, 2.68]]}, {"site": "Nd", "mean": 4.03, "tensor": [[4.03, 0.4, 0.4], [0.4, 4.03, 0.4], [0.4, 0.4, 4.03]]}, {"site": "Al", "mean": 2.6, "tensor": [[1.99, 0, 0], [0, 2.91, 0.25], [0, 0.25, 2.91]]}, {"site": "O1", "mean": -2.52, "tensor": [[-2.52, -0.2, -0.2], [-0.2, -2.52, -0.2], [-0.2, -0.2, -2.52]]}, {"site": "O2", "mean": -2.03, "tensor": [[-2.03, 0.28, 0.11], [0.28, -2.03, 0.11], [0.17, 0.17, -2.02]]}]}, "structure": {"origin_choice": 2, "cell": {"a": 9.546}, "sites": [["Pb", "8e", 0.3827, 0.3827, 0.3827], ["Nd", "4b", 0, 0, 0], ["Al", "12f", 0.5, 0.25, 0.75], ["O", "8e", 0.1418, 0.1418, 0.1418], ["O", "24k", 0.0938, 0.0938, 0.7635]], "relaxed_in": "r²SCAN", "starting_structure": "a measured one from the Crystallography Open Database"}, "ground_state": {"method": "r²SCAN", "program": "our DFT code", "energy_above_hull_meV_per_atom": 16, "magnetic_order_without_4f_moments": "none"}, "notes_on_the_results": {"notes": ["The field's k-mesh was a little too coarse. So HSE06's response is corrected by two thirds of the change that r²SCAN shows from that mesh to a converged one, since HSE06's electronic permittivity changed by about that share in our tests. Uncorrected, the mean electronic permittivity is 3.44.", "The remaining notes are on the crystal's structure and ground state.", "The ground state's band edges weren't searched for again with spin–orbit coupling, so its gap with that may be too wide."]}, "run_times": {"this_property": ["Our DFT code, HSE06 single point (56 atoms, 4 k-points): 2.4 min on 16 vCPUs (Intel Xeon).", "Our DFT code, HSE06 DFPT permittivity and Born charges with their ground state (56 atoms, 4 k-points): 8.6 min on 32 vCPUs (Intel Xeon).", "Our DFT code, r²SCAN DFPT permittivity and Born charges with their ground state, 2 runs (56 atoms): 57 s (4 k-points) and 2.3 min (3×3×3 k-mesh) on 16 vCPUs (AMD EPYC).", "Together these used 6.1 vCPU-hours."]}}